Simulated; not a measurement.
{"series": "Scattering at the faces of Ru (hcp), with one adsorbed H in the cell", "what_changes": "the face", "about": "These values are gathered from the members' own records, and the series may have further members that aren't given here. A pair of members is compared in the methods that have both. The methods disagree on it if two put it in opposite orders, each by more than any stated margin, and it's otherwise too close to tell if one is within that margin. Signs are counted likewise. A percentage is null where the mean size is within the margin. Agreement between methods doesn't show that they're right.", "quantities": [{"quantity": "the defect's cross-section, in Å²", "methods_and_checks": ["Plane-wave PAW DFT in the DFT code gave the probabilities with which the face reflects each Bloch state at the Fermi level of a half-infinite crystal into each other one. Boltzmann's equation then gave what that costs a current along the face, with the crystal's own band velocities and one mean free path for all states. Nothing is fitted. Structures were relaxed in r²SCAN (with rVV10 under a sheet), in cells about 1 nm wide, but for steps and ordered layers. A learned potential first relaxed any defects and roughness, and annealed or melted any cover that was laid at random, which may have ordered. All methods share those structures. Faces and their endings were chosen by their geometry, and not by their energies. drift_lost is 0 for a face that keeps every electron's velocity along it, and 1 for a diffuse one, and it passes 1 where electrons are turned back. One minus it is the specularity that gives a thick film the same resistivity under Fuchs' boundary condition on this crystal's own Fermi surface. That isn't the one that the free-electron formula would fit, nor the share that keeps its wavevector. The added resistivity times the thickness is for one such face on a film that is much thicker than the mean free path, and doesn't depend on that path. Both are means over the current's directions in the face, unless one is named. A point defect's cross-section is the rise in drift_lost over the flat bare face's, times the area for each defect. The atoms are frozen. Left out are roughness on scales beyond the cell, any conduction by surface states or by a covering layer itself, collisions while an electron lingers at the face, and a thin film's own quantised bands. This method missed its lab check. The main method differed from 14 measured rises in resistivity of thin single-crystal films, of 6 elemental metals, by a factor of 1.8 on average (all too low), with a guessed roughness or cover and the other face diffuse. In the one magnet it was over fourfold too low. It differed from 12 measured effects of covering or roughening a face by a factor of 2.0 on average, and on differences between one metal's covers did hardly better than predicting none. Nearly all of those measurements are from one laboratory. No compound has a firm check. Earlier calculations of scattering at faces missed too. For adsorbates in eight small cells, a cutoff of 570 eV, a thicker slab and a denser self-consistent mesh each moved drift_lost by at most 1.5%, four times the summed k-points by at most 3% (but one bare face's by 7%), and a deeper and finer relaxation by at most 6%. Cells 1.5 times as wide moved it by at most 3% for four rough faces and by +13% for an oxidised one, and raised four lone adsorbates' cross-sections by 0 to 23%. A smearing of 0.2 eV can itself change a face's reflections. Quantum wave packets, in tight-binding models fitted to DFT, were run on wide unrelaxed films 4 to 10 nm thick, with a lifetime of 15 fs. Their rise over the bulk's resistivity was the following multiple of this model's for the same finite film: 1.07 to 1.4 for rough Cu(111) and Cu(100), 1.4 to 1.6 for rough Rh(111), 1.6 to 2.4 for rough Mo(100), 0.8 to 0.9 for flat Cu(111), 1.2 to 1.3 for flat Rh(111), and 1.6 to 1.9 for flat Mo(100). On flat Cu(100) they gave a rise of 2 to 4%, where this model gives under 0.5%."], "members": [{"member": "Ru(0001)", "note": "It has one in each 101 Å².", "r²SCAN": 8.3, "PBEsol": 7.2, "LAK": 8.2}, {"member": "Ru(10-10), ending in Ru that lies 0.78 Å above the next layer", "note": "It has one in each 92 Å².", "r²SCAN": 9.1, "PBEsol": 8.8, "LAK": 10.2}, {"member": "Ru(10-11), ending in Ru that lies 0.34 Å above the next layer", "note": "It has one in each 105 Å².", "r²SCAN": 3.9, "PBEsol": 3.9, "LAK": 4.0}, {"member": "Ru(11-20)", "note": "It has one in each 80 Å².", "r²SCAN": 4.4, "PBEsol": 4.1, "LAK": 4.7}], "agreement": {"margin": 1.5, "all methods": {"on_each_member's_sign": {"agree": 4, "disagree": 0}, "on_each_pair's_order": {"agree": 4, "disagree": 0, "too_close_to_tell": 2}}, "PBEsol against r²SCAN": {"on_each_member's_sign": {"agree": 4, "disagree": 0}, "on_each_pair's_order": {"agree": 4, "disagree": 0, "too_close_to_tell": 2}, "mean_difference": -0.425, "mean_absolute_difference_as_percent_of_the_mean_size": 6.6, "mean_absolute_difference_in_changes_between_members_as_percent_of_their_mean_size": 16.9}, "LAK against r²SCAN": {"on_each_member's_sign": {"agree": 4, "disagree": 0}, "on_each_pair's_order": {"agree": 4, "disagree": 0, "too_close_to_tell": 2}, "mean_difference": 0.35, "mean_absolute_difference_as_percent_of_the_mean_size": 6.2, "mean_absolute_difference_in_changes_between_members_as_percent_of_their_mean_size": 19.5}}}, {"quantity": "the rise in resistivity times thickness for one defect on each nm², in µΩ cm nm", "methods_and_checks": ["Plane-wave PAW DFT in the DFT code gave the probabilities with which the face reflects each Bloch state at the Fermi level of a half-infinite crystal into each other one. Boltzmann's equation then gave what that costs a current along the face, with the crystal's own band velocities and one mean free path for all states. Nothing is fitted. Structures were relaxed in r²SCAN (with rVV10 under a sheet), in cells about 1 nm wide, but for steps and ordered layers. A learned potential first relaxed any defects and roughness, and annealed or melted any cover that was laid at random, which may have ordered. All methods share those structures. Faces and their endings were chosen by their geometry, and not by their energies. drift_lost is 0 for a face that keeps every electron's velocity along it, and 1 for a diffuse one, and it passes 1 where electrons are turned back. One minus it is the specularity that gives a thick film the same resistivity under Fuchs' boundary condition on this crystal's own Fermi surface. That isn't the one that the free-electron formula would fit, nor the share that keeps its wavevector. The added resistivity times the thickness is for one such face on a film that is much thicker than the mean free path, and doesn't depend on that path. Both are means over the current's directions in the face, unless one is named. A point defect's cross-section is the rise in drift_lost over the flat bare face's, times the area for each defect. The atoms are frozen. Left out are roughness on scales beyond the cell, any conduction by surface states or by a covering layer itself, collisions while an electron lingers at the face, and a thin film's own quantised bands. This method missed its lab check. The main method differed from 14 measured rises in resistivity of thin single-crystal films, of 6 elemental metals, by a factor of 1.8 on average (all too low), with a guessed roughness or cover and the other face diffuse. In the one magnet it was over fourfold too low. It differed from 12 measured effects of covering or roughening a face by a factor of 2.0 on average, and on differences between one metal's covers did hardly better than predicting none. Nearly all of those measurements are from one laboratory. No compound has a firm check. Earlier calculations of scattering at faces missed too. For adsorbates in eight small cells, a cutoff of 570 eV, a thicker slab and a denser self-consistent mesh each moved drift_lost by at most 1.5%, four times the summed k-points by at most 3% (but one bare face's by 7%), and a deeper and finer relaxation by at most 6%. Cells 1.5 times as wide moved it by at most 3% for four rough faces and by +13% for an oxidised one, and raised four lone adsorbates' cross-sections by 0 to 23%. A smearing of 0.2 eV can itself change a face's reflections. Quantum wave packets, in tight-binding models fitted to DFT, were run on wide unrelaxed films 4 to 10 nm thick, with a lifetime of 15 fs. Their rise over the bulk's resistivity was the following multiple of this model's for the same finite film: 1.07 to 1.4 for rough Cu(111) and Cu(100), 1.4 to 1.6 for rough Rh(111), 1.6 to 2.4 for rough Mo(100), 0.8 to 0.9 for flat Cu(111), 1.2 to 1.3 for flat Rh(111), and 1.6 to 1.9 for flat Mo(100). On flat Cu(100) they gave a rise of 2 to 4%, where this model gives under 0.5%."], "members": [{"member": "Ru(0001)", "note": "It has one in each 101 Å².", "r²SCAN": 0.6, "PBEsol": 0.52, "LAK": 0.59}, {"member": "Ru(10-10), ending in Ru that lies 0.78 Å above the next layer", "note": "It has one in each 92 Å².", "r²SCAN": 0.62, "PBEsol": 0.6, "LAK": 0.69}, {"member": "Ru(10-11), ending in Ru that lies 0.34 Å above the next layer", "note": "It has one in each 105 Å².", "r²SCAN": 0.35, "PBEsol": 0.35, "LAK": 0.36}, {"member": "Ru(11-20)", "note": "It has one in each 80 Å².", "r²SCAN": 0.34, "PBEsol": 0.32, "LAK": 0.36}], "agreement": {"margin": 0.2, "all methods": {"on_each_member's_sign": {"agree": 4, "disagree": 0}, "on_each_pair's_order": {"agree": 2, "disagree": 0, "too_close_to_tell": 4}}, "PBEsol against r²SCAN": {"on_each_member's_sign": {"agree": 4, "disagree": 0}, "on_each_pair's_order": {"agree": 2, "disagree": 0, "too_close_to_tell": 4}, "mean_difference": -0.03, "mean_absolute_difference_as_percent_of_the_mean_size": 6.3, "mean_absolute_difference_in_changes_between_members_as_percent_of_their_mean_size": null}, "LAK against r²SCAN": {"on_each_member's_sign": {"agree": 4, "disagree": 0}, "on_each_pair's_order": {"agree": 4, "disagree": 0, "too_close_to_tell": 2}, "mean_difference": 0.0225, "mean_absolute_difference_as_percent_of_the_mean_size": 5.8, "mean_absolute_difference_in_changes_between_members_as_percent_of_their_mean_size": null}}}]}